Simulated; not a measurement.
{"material": "amorphous Ni₆₁Ta₂₉Si₁₀", "nominal_atomic_percent": {"Ni": 61.0, "Si": 10.0, "Ta": 29.0}, "how_its_cells_were_made": "The learned potential PET-MAD-S 1.6 cooled 6 melts of about 100 atoms (starting temperature 2200 to 2700 K) at 25 to 30 K/ps, with its pressure corrected to DFT's, to 45% of their starting temperature, and then to 300 K in a few ps. VASP, in r²SCAN at one k-point, without spin, then relaxed each glass's atoms and volume at 0 K. So fast a quench leaves more disorder than a real glass has, and the composition may really crystallise or unmix.", "cells": 6, "density": {"method": "The volume that VASP's r²SCAN gave after the learned potential's quench.", "known_error": "Against 31 measured amorphous metals it was 3% high on average, and its root-mean-square error in a change was 9%.", "g_per_cm3": 11.8}, "resistivity": {"method": "Calculated by the Kubo–Greenwood formula, in r²SCAN without spin, by our plane-wave PAW DFT code, at 500 eV on a shifted 3×3×3 mesh. The formula's delta function is broadened to a half-width of 0.1 eV at 1/e of its height. The cells' conductivities are averaged over the axes and then over the cells. The structure is VASP's relaxed one, with no thermal motion, so the temperature enters only by the Fermi function. Spin–orbit coupling, localisation beyond the cell, and a real sample's impurities, voids and surfaces are left out.", "known_error": "It narrowly missed our bar on 93 measured amorphous metals with under 40% of Mn, Fe and Co. It was about 10% low on average, and the root-mean-square error of the logarithm was 26% (32% among films), against 53% for one constant. By a split made afterwards, the 71 that are based on transition metals give 21% against 28%, with 83% of clearly different pairs in the right order, where our bar is 85%. All ten that measure over 300 µΩ cm came out at 0.4 to 0.7 of that. Only one of the 93 held nitrogen, and none was a boride or phosphide of an early transition metal.", "numerical_tests": "In tests on other cells, a 4×4×4 mesh moved seven resistivities by −2 to +7%. In PBEsol, 200 atoms moved three glasses' by about 1%, and raised a better conductor's by 19%. Our own sum on VASP's matrix elements agreed within 3% in three cells, in r²SCAN and PBEsol.", "cautions": ["Some of these results are doubtful; see the notes after them."], "at_300_k_microohm_cm": 180.0, "its_standard_error_over_the_cells": 4.0, "by_cell_microohm_cm": {"1": 191.0, "2": 192.0, "3": 172.0, "4": 182.0, "5": 177.0, "6": 167.0}, "at_other_broadenings_microohm_cm": {"0.05 eV": 189.0, "0.2 eV": 173.0, "0.4 eV": 168.0}, "notes_on_the_results": {"cautions": ["In cells 2 and 4, the program found no broadening at which the conductivity is level at 300 K.", "Among the checked alloys that were calculated at 100 to 200 µΩ cm, one constant did as well as this method (22%), so a small difference from another such alloy may not be real."]}}, "thermal_conductivity": {"method": "The electrons' part is from the same Kubo–Greenwood sums, in r²SCAN without spin, by our plane-wave PAW DFT code. The vibrations' part is by the harmonic theory of Allen and Feldman, in r²SCAN without spin, by our plane-wave PAW DFT code. That relaxed the atoms of cells 1 and 2 again, and found the force constants by perturbation theory, at 500 eV and Γ with the levels smeared by 0.2 eV. They were interpolated to 4×4×4 wavevectors, and the theory's delta function was given a standard deviation of 0.57 to 0.6 meV. The structure is frozen at every temperature. Anharmonicity and the long free paths of sound waves are left out.", "known_error": "It failed our check on 17 totals from laboratories, with a root-mean-square error of the logarithm of 44%, against 42% for a guess from one resistivity for all. Without one paper's three Fe–Sn films, whose values are indirect, those are 27 and 39%. By a split made afterwards, the seven non-magnetic ones, all bulk glasses of Zr or Pd, give 9 and 15%, but are too few to judge by. The electrons' part has the resistivity's error. In five non-magnetic glasses the vibrations' part was 0.4 to 0.8 of what the measured total leaves after the Wiedemann–Franz law. Only room temperature was compared.", "total_at_300_k_w_per_m_k": 4.68, "electrons_part_at_300_k_w_per_m_k": 4.11, "their_lorenz_number_v2_per_k2": 2.46e-08, "vibrations_part_at_300_k_w_per_m_k": 0.57, "total_by_temperature_w_per_m_k": {"100 K": 1.8, "150 K": 2.56, "200 K": 3.27, "250 K": 3.98, "300 K": 4.68, "400 K": 6.08, "500 K": 7.49, "600 K": 8.92}}, "thermopower": {"method": "The same Kubo–Greenwood sums, in r²SCAN without spin, by our plane-wave PAW DFT code.", "known_error": "It isn't converged in the mesh or the broadening, and halving or doubling that flipped its sign in about a third of 270 alloys. In three papers' nine glasses, eight of them based on Ca or Ga, its sign was right, and its root-mean-square error was 4 µV/K, against 6 for guessing zero. It didn't follow their changes with composition.", "at_300_k_microvolt_per_k": -1.0, "its_standard_error_over_the_cells": 2.0, "at_other_broadenings_microvolt_per_k": {"0.05 eV": -1.0, "0.2 eV": 0.6}}, "density_of_states": {"method": "Our sums over the same levels, in r²SCAN without spin, by our plane-wave PAW DFT code, each broadened by exp(−x²/s²) with s = 0.15 eV, and counting both spins.", "known_error": "It wasn't checked against measurements. A measured Sommerfeld coefficient is larger than the bare one, by the electrons' coupling to vibrations and spins.", "at_the_fermi_level_per_ev_and_atom": 0.69, "bare_sommerfeld_coefficient_mj_per_k2_and_mole_of_atoms": 1.6, "by_depth_below_the_fermi_level_per_ev_and_atom": {"0.5 eV": 0.89, "1 eV": 1.33, "1.5 eV": 1.85, "2 eV": 1.87, "2.5 eV": 1.88, "3 eV": 1.94, "3.5 eV": 1.58, "4 eV": 1.04, "4.5 eV": 0.85, "5 eV": 0.59, "5.5 eV": 0.39, "6 eV": 0.29, "6.5 eV": 0.24, "7 eV": 0.19, "7.5 eV": 0.13, "8 eV": 0.08}}, "thermodynamics": {"method": "Our harmonic sums over the modes of cells 1 and 2, in r²SCAN without spin, by our plane-wave PAW DFT code, at constant volume and with no part for electrons or spins.", "known_error": "They weren't checked against measurements. They leave out anharmonicity, expansion, the glass transition and the configurational entropy.", "heat_capacity_j_per_g_k": {"100 K": 0.16, "150 K": 0.207, "200 K": 0.232, "250 K": 0.245, "300 K": 0.253, "400 K": 0.262, "500 K": 0.266, "600 K": 0.268}, "vibrational_entropy_at_300_k_j_per_k_and_mole_of_atoms": 31.9, "zero_point_energy_mev_per_atom": 34.8}, "run_times": ["r²SCAN ground state and Kubo–Greenwood sums in our DFT code, 6 runs (98 to 102 atoms): 231 to 308 s each on 16 vCPUs (AMD EPYC).", "r²SCAN relaxation, perturbation theory and Allen–Feldman sums in our DFT code, 2 runs (98 to 102 atoms): 732 to 796 s each on 16 vCPUs (AMD EPYC)."]}